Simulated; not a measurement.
{"formula": "VRu4Si3", "space_group": "P4/mmm", "property": "Mössbauer parameters", "of": {"nucleus": "99Ru"}, "method": {"name": "r²SCAN", "program": "dft", "known_error": "In our tests its isomer shifts missed 11 measured ones by 0.06 mm/s on average, of a range of 1.9."}, "notes": ["The parameters are for atoms at rest. Velocities are for the γ ray of 89.4 keV. The coupling is eQVzz, for the excited level's tabulated quadrupole moment Q of +231 mb (Stone, IAEA, INDC(NDS)-0833, 2021).", "The hyperfine field rests on the calculated magnetic order, leaves out its orbital and dipolar parts, which can be as large, and isn't given as a value. In our tests on two oxides, with parallel spins, it was 0.9 and 2.9 times the measured one.", "The isomer shift is against Ru metal, from the density at the nucleus by a straight line that is fitted to the measured shifts of 11 sites. Four of those are complex ions, which we calculated in salts of our own choice. We haven't compared this nucleus's calculated couplings with measured ones.", "The gradients are those of the magnetic state, whose order, uneven filling of the orbitals or slight distortion can give a site a gradient or an asymmetry that the structure's symmetry forbids.", "The remaining notes are on the crystal's structure and ground state.", "r²SCAN can give a metal moments that are too large, or that the real one lacks, and can choose the wrong order."], "structure": {"cell": {"a": 4.142, "c": 5.863}, "sites": [["V", "1a", 0, 0, 0], ["Ru", "4i", 0, 0.5, 0.2579], ["Si", "1b", 0, 0, 0.5], ["Si", "1c", 0.5, 0.5, 0], ["Si", "1d", 0.5, 0.5, 0.5]], "relaxed_in": "r²SCAN", "starting_structure": "a calculated one from the Alexandria database"}, "values": {"sites": {"Ru": {"isomer_shift_mm_per_s": -0.38, "quadrupole_coupling_mm_per_s": 0.02, "Vzz_1e21_V_per_m2": 0.29, "asymmetry": 0.62, "Vzz_axis": "at right angles to c", "contact_hyperfine_field_T": null}}}, "ground_state": {"method": "r²SCAN", "program": "dft", "energy_above_hull_meV_per_atom": 11, "magnetic_order": "antiferromagnetic"}, "notes_on_the_results": {"notes": ["At Ru the calculation gives a contact hyperfine field of zero.", "By Löwdin's projections, Ru's d orbitals hold 7.55 electrons, and dxy + dx²−y² − (dxz + dyz)/2 − dz² is +0.02, with z along the axis of Vzz. These counts move charge from anions to cations, so they compare only between sites with like neighbours, and to about 0.03 electron. A positive imbalance makes Vzz more positive, but uneven p orbitals, which aren't counted, often outweigh it."]}, "run_times": {"this_property": ["r²SCAN single point with electric field gradients, 2 runs (16 atoms, spin-polarised): 33 s (432 k-points) and 55 s (972 k-points) on 16 vCPUs (AMD EPYC).", "r²SCAN single point (16 atoms, 432 k-points, spin-polarised): 30 s on 16 vCPUs (AMD EPYC).", "Together these used 31 vCPU-minutes."]}}